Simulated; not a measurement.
{"formula": "KMgCl3", "space_group": "Pm-3m", "property": "band gap", "method": {"name": "HSE06, without phonons or spin–orbit coupling, but for the values that name the coupling", "program": "dft"}, "caution": "The crystal's structure or ground state is in some doubt; see the notes after the results.", "values": {"band_gap_eV": 5.83, "gap_type": "indirect", "valence_top_at": "R", "conduction_bottom_at": "Γ", "least_direct_gap_eV": 6.28, "least_direct_gap_at": "Γ", "band_gap_with_spin_orbit_eV": 5.81}, "structure": {"cell": {"a": 4.967}, "sites": [["K", "1a", 0, 0, 0], ["Mg", "1b", 0.5, 0.5, 0.5], ["Cl", "3c", 0, 0.5, 0.5]], "relaxed_in": "r²SCAN", "starting_structure": "a calculated one from the Materials Cloud three-dimensional crystals database, as copied in the data set Massive Atomic Diversity"}, "ground_state": {"method": "r²SCAN", "program": "dft", "energy_above_hull_meV_per_atom": 21, "band_gap_eV": 5.28, "magnetic_order": "none"}, "notes_on_the_results": {"notes": ["The gap with spin–orbit coupling is HSE06's, less the 0.02 eV that the coupling takes from the gap in r²SCAN on this structure.", "The remaining notes are on the crystal's structure and ground state.", "The crystal lies 21 meV per atom above another structure of this formula, one from Alexandria in space group Pnma."], "on_the_method": {"known_error": "In our tests on ten ionic halides to which it gave 4 to 6 eV, HSE06 was 1.1 to 2.6 eV narrower than the measured band gap."}}, "run_times": {"this_property": ["HSE06 single point with band energies (5 atoms, 54 k-points, bands at 1 k-point): 6 s on 16 vCPUs (AMD EPYC).", "r²SCAN+SOC single point with band energies (5 atoms, 5×5×5 k-mesh, with a search for the band edges over many further k-points): 5 s on 16 vCPUs (AMD EPYC).", "Together these used 2.9 vCPU-minutes.", "Of these, the runs added for a study of the band edges with spin–orbit coupling (methods run: r²SCAN+SOC) used 80 vCPU-seconds.", "A calculation may also rest on runs that weren't added for it."]}}